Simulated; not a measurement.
{"formula": "Te", "space_group": "P3_121", "property": "a dopant's or impurity's charge states, levels and formation energy", "of": {"defect": "interstitial C"}, "series": ["Guests between the atoms in Te (P3_121)", "C between the atoms in different crystals"], "results": {"r²SCAN+rVV10": {"method": {"name": "r²SCAN+rVV10 supercell at one k-point, searched from several starting structures in PBEsol, corrected for its size, and set against HSE06's band edges, with the energies of the states that are stable or nearly so from a larger supercell of 117 atoms at four k-points", "program": "VASP 6.6.1 for the supercells and the alignment of the band edges, and our DFT code for the host's permittivities, gap in HSE06 and competing phases, with our own scripts for the search, the relaxations and the size correction", "known_error": "As it's run here, against 10 measured levels of interstitials (all in Si or Ge), this method was 0.08 eV off on average, or 7% of the gap (18% at worst), where guessing mid-gap is 27% off. Any that it didn't find in the gap (2) count as at its edge. That passed our mark. For impurities of all sorts it missed our pass mark in Ge, since it lacked over a fifth of the levels and it often mistook the change from one guest to another: 29 levels were 24% of the gap off on average, and mostly too high. The tests of the method as it's run here weren't blind: the calculation, and our rules for which values count, were refined after results on those cases had been seen, though nothing was fitted to them. Formation energies were checked only for 8 interstitial 3d metals in Si, and were 0.43 eV (16%) from measured ones on average, and mostly too low.", "formation_energies": "They are VASP's, all raised by 0.05 eV, which is our DFT code's difference from it on single points at a charge of 0, each with its own elements. That is because VASP's PAW files here are lighter."}, "values": {"host_band_gap_in_HSE06_eV": 0.61, "stable_charges": [2, 1, 0, -1, -2], "transition_levels": [{"charges": "+2/+1", "above_valence_band_eV": 0.16, "below_conduction_band_eV": 0.45}, {"charges": "+1/0", "above_valence_band_eV": 0.25, "below_conduction_band_eV": 0.36}, {"charges": "0/-1", "above_valence_band_eV": 0.4, "below_conduction_band_eV": 0.21}, {"charges": "-1/-2", "above_valence_band_eV": 0.58, "below_conduction_band_eV": 0.03}], "formation_energy_with_fermi_level_at_valence_band_top_eV": {"+4": 4.95, "+3": 4.57, "+2": 3.95, "+1": 4.11, "0": 4.36, "-1": 4.76, "-2": 5.35}, "formation_energy_with_fermi_level_in_mid_gap_eV": 4.36, "growth_for_these_energies": {"favours_the_defect": "most", "chemical_potentials_from_elements_at_0_K_eV": {"C": 0.0}, "in_equilibrium_with": ["elemental C"]}, "unpaired_electrons": {"+2": 0, "+1": 1, "0": 0, "-1": 1, "-2": 0}}, "bader_charges": {"method": "Bader's partition of r²SCAN+rVV10's density in our DFT code, on VASP's structures and spins, in units of e. They are usually much smaller than formal charges.", "by_the_cell's_charge": {"+2": {"guest": -1.12, "nearest_neighbours": [{"element": "Te", "count": 3, "mean_charge": 0.44, "in_the_perfect_crystal": -0.01}]}, "+1": {"guest": -1.13, "nearest_neighbours": [{"element": "Te", "count": 3, "mean_charge": 0.43, "in_the_perfect_crystal": -0.01}]}, "0": {"guest": -1.17, "nearest_neighbours": [{"element": "Te", "count": 3, "mean_charge": 0.42, "in_the_perfect_crystal": -0.01}]}, "−1": {"guest": -1.07, "nearest_neighbours": [{"element": "Te", "count": 3, "mean_charge": 0.37, "in_the_perfect_crystal": 0.01}]}, "−2": {"guest": -1.16, "nearest_neighbours": [{"element": "Te", "count": 3, "mean_charge": 0.38, "in_the_perfect_crystal": 0.0}]}}}, "second_code": {"method": "Our DFT code repeated the stable states in r²SCAN+rVV10 as single points on VASP's structures and spins, with its own PAW files and its own energies of the elements. It then searched each for a lower electronic state, with the spin free and the atoms held. The structures, the band edges, any change in a larger supercell and any hydrogen-like estimate are taken from the first calculation, so those aren't checked.", "levels_above_valence_band": {"(+2/+1)": {"VASP_eV": 0.16, "dft_eV": 0.17, "difference_as_percent_of_the_gap": 1.0}, "(+1/0)": {"VASP_eV": 0.25, "dft_eV": 0.25, "difference_as_percent_of_the_gap": 1.1}, "(0/−1)": {"VASP_eV": 0.4, "dft_eV": 0.41, "difference_as_percent_of_the_gap": 0.8}, "(−1/−2)": {"VASP_eV": 0.58, "dft_eV": 0.6, "difference_as_percent_of_the_gap": 3.4}}, "formation_energy_from_the_elements_in_mid_gap": {"VASP_eV": 4.31, "dft_eV": 4.36, "difference_as_percent": 1.1}, "search_by_charge": {"+2": "It found no state more than 0.05 eV lower.", "+1": "It found no state more than 0.05 eV lower.", "0": "It found no state more than 0.05 eV lower.", "−1": "It found no state more than 0.05 eV lower.", "−2": "It found no state more than 0.05 eV lower."}}}, "HSE06": {"method": {"name": "HSE06 supercell at one k-point, with the atoms relaxed from where r²SCAN+rVV10 left them after a search in PBEsol, and corrected for its size, with r²SCAN+rVV10's changes of energy in a larger supercell of 117 atoms at four k-points", "program": "Our DFT code, after the semilocal runs in VASP 6.6.1, with our own scripts for the search, the relaxations and the size correction", "known_error": "As it's run here, against 9 measured levels of interstitials (all in Si or Ge), this method was 0.13 eV off on average, or 12% of the gap (28% at worst), where guessing mid-gap is 26% off. Any that it didn't find in the gap (2) count as at its edge. That missed our pass mark, since it lacked over a fifth of the levels. It gave no value for 1 more. For impurities of all sorts it missed our pass mark in Ge, since it lacked over a fifth of the levels and it often mistook the change from one guest to another: 30 levels were 24% of the gap off on average, and mostly too high. The tests of the method as it's run here weren't blind: the calculation, and our rules for which values count, were refined after results on those cases had been seen, though nothing was fitted to them."}, "values": {"host_band_gap_eV": 0.61, "stable_charges": [2, 1, 0, -1], "transition_levels": [{"charges": "+2/+1", "above_valence_band_eV": 0.12, "below_conduction_band_eV": 0.49}, {"charges": "+1/0", "above_valence_band_eV": 0.22, "below_conduction_band_eV": 0.39}, {"charges": "0/-1", "below_conduction_band_eV": 0.29}]}}, "DD-RSH-CAM": {"method": {"name": "DD-RSH-CAM supercell at one k-point, with the atoms relaxed from where r²SCAN+rVV10 left them after a search in PBEsol, and corrected for its size, with r²SCAN+rVV10's changes of energy in a larger supercell of 117 atoms at four k-points", "program": "Our DFT code, after the semilocal runs in VASP 6.6.1, with our own scripts for the search, the relaxations and the size correction", "known_error": "As it's run here, against 9 measured levels of interstitials (all in Si or Ge), this method was 0.23 eV off on average, or 20% of the gap (54% at worst), and mostly too high, where guessing mid-gap is 26% off. Any that it didn't find in the gap (2) count as at its edge. That missed our pass mark, since it lacked over a fifth of the levels. It gave no value for 1 more. For impurities of all sorts it missed our pass mark in Ge, since it lacked over a fifth of the levels and it often mistook the change from one guest to another: 30 levels were 23% of the gap off on average, and mostly too high. The tests of the method as it's run here weren't blind: the calculation, and our rules for which values count, were refined after results on those cases had been seen, though nothing was fitted to them."}, "values": {"host_band_gap_eV": 0.41, "stable_charges": [2, 1, 0, -1], "transition_levels": [{"charges": "+2/+1", "above_valence_band_eV": 0.01, "below_conduction_band_eV": 0.4}, {"charges": "+1/0", "above_valence_band_eV": 0.1, "below_conduction_band_eV": 0.31}, {"charges": "0/-1", "below_conduction_band_eV": 0.18}]}}}, "formation_energy_from_the_elements_in_mid_gap": {"about": "The guest comes from its element at 0 K, and any atom that it replaces returns to its own, so no compound limits their chemical potentials. The Fermi level is in the middle of HSE06's gap, and each method has its own lowest charge there. The elements have r²SCAN's structures and magnetic orders in each method, but for weak moments and moves worth under 0.05 eV, and any change that r²SCAN found in a larger supercell is added in each. Unless it's noted otherwise, the r²SCAN and rev-vdW-DF2 values are VASP's, shifted by our DFT code's difference from it on single points in r²SCAN. The HSE06 value comes from the same code and supercells as its levels, with no dispersion forces. The rev-vdW-DF2 value comes from single points in VASP on r²SCAN's structures and spins, at each charge within 0.5 eV of the lowest in r²SCAN. HSE06's and rev-vdW-DF2's formation energies haven't been checked against measurements.", "r²SCAN+rVV10": {"program": "VASP, shifted towards our DFT code", "charge": 0, "energy_eV": 4.36}, "HSE06": {"program": "our DFT code", "charge": 0, "energy_eV": 4.62, "by_charge_with_fermi_level_at_valence_band_top_eV": {"+2": 4.28, "+1": 4.4, "0": 4.62, "−1": 4.95}}, "rev-vdW-DF2": {"program": "VASP, shifted towards our DFT code", "charge": 0, "energy_eV": 4.18}, "agreement": {"on_the_sign": "they agree", "spread_eV": 0.44, "spread_as_percent_of_the_mean_size": 10}}, "explaining_quantities": {"about": "These are for the first supercell, and the charges that came out stable, except those whose energy is only an estimate. Each functional relaxes from the last one's structure, and stops once it's predicted to gain under 8 meV more (16 in r²SCAN, after its first step), so distances may be a few hundredths of an Å off its own minimum, or still the last one's. One k-point can split bonds that should be equal, by as much as 6% for a soft centre in a narrow gap, and so a splitting of that size doesn't show a real distortion. A guest's move off its site may be false too. Orbitals are Kohn–Sham ones at the supercell's one k-point, which misses the band edges, and count from that functional's own valence-band top with no correction for the cell's charge, so they aren't transition levels. The nearest atoms needn't all be bonded.", "host_band_edges_on_r²SCAN+rVV10's_structure_with_the_mean_potentials_aligned": {"r²SCAN+rVV10": {"valence_band_top_eV": 0.0, "conduction_band_bottom_eV": 0.29}, "HSE06": {"valence_band_top_eV": -0.22, "conduction_band_bottom_eV": 0.39}}, "host_static_permittivity_in_r²SCAN_principal_values": [36.9, 36.9, 52.2], "r²SCAN+rVV10": {"moments_and_shares": "within VASP's atomic spheres", "by_charge": {"+2": {"nearest_atoms_Å": {"Te": [2.06, 2.07, 2.09, 3.45]}, "largest_move_of_a_host_atom_Å": 0.55, "the_cell's_moment_μB": 0, "highest_filled_orbital": {"eV": -0.27, "percent_on_the_guest": 5}, "lowest_empty_orbital": {"percent_on_the_guest": 3}}, "+1": {"nearest_atoms_Å": {"Te": [2.06, 2.07, 2.09, 3.49]}, "largest_move_of_a_host_atom_Å": 0.55, "the_cell's_moment_μB": 1, "moment_on_the_guest_μB": 0.04, "highest_filled_orbital": {"eV": -0.07, "percent_on_the_guest": 4}, "lowest_empty_orbital": {"percent_on_the_guest": 4}}, "0": {"nearest_atoms_Å": {"Te": [2.05, 2.05, 2.06, 3.57]}, "largest_move_of_a_host_atom_Å": 0.65, "the_cell's_moment_μB": 0, "highest_filled_orbital": {"eV": -0.11, "percent_on_the_guest": 4}, "lowest_empty_orbital": {"eV": 0.48, "percent_on_the_guest": 1}}, "-1": {"nearest_atoms_Å": {"Te": [2.05, 2.08, 2.15, 3.48]}, "largest_move_of_a_host_atom_Å": 0.84, "the_cell's_moment_μB": 1, "moment_on_the_guest_μB": 0.28, "highest_filled_orbital": {"eV": 0.01, "percent_on_the_guest": 12}, "lowest_empty_orbital": {"eV": 0.49, "percent_on_the_guest": 13}}, "-2": {"nearest_atoms_Å": {"Te": [2.04, 2.09, 2.09, 3.5]}, "largest_move_of_a_host_atom_Å": 0.89, "the_cell's_moment_μB": 0, "highest_filled_orbital": {"eV": -0.02, "percent_on_the_guest": 15}, "lowest_empty_orbital": {"eV": 0.58, "percent_on_the_guest": 0}}}}, "HSE06": {"moments_and_shares": "Hirshfeld's and Voronoi's, in our DFT code", "by_charge": {"+2": {"nearest_atoms_Å": {"Te": [2.04, 2.04, 2.06, 3.46]}, "largest_move_of_a_host_atom_Å": 0.61, "the_cell's_moment_μB": 0, "highest_filled_orbital": {"eV": -0.28, "percent_on_the_guest": 8}, "lowest_empty_orbital": {"eV": 0.65, "percent_on_the_guest": 2}}, "+1": {"nearest_atoms_Å": {"Te": [2.04, 2.04, 2.06, 3.52]}, "largest_move_of_a_host_atom_Å": 0.56, "the_cell's_moment_μB": 1, "moment_on_the_guest_μB": 0.04, "highest_filled_orbital": {"eV": -0.09, "percent_on_the_guest": 5}, "lowest_empty_orbital": {"eV": 0.53, "percent_on_the_guest": 4}}, "0": {"nearest_atoms_Å": {"Te": [2.04, 2.04, 2.05, 3.61]}, "largest_move_of_a_host_atom_Å": 0.67, "the_cell's_moment_μB": 0, "highest_filled_orbital": {"eV": -0.06, "percent_on_the_guest": 6}, "lowest_empty_orbital": {"eV": 0.88, "percent_on_the_guest": 2}}, "-1": {"nearest_atoms_Å": {"Te": [2.04, 2.07, 2.11, 3.46]}, "largest_move_of_a_host_atom_Å": 0.8, "the_cell's_moment_μB": 1, "moment_on_the_guest_μB": 0.43, "highest_filled_orbital": {"eV": 0.06, "percent_on_the_guest": 9}, "lowest_empty_orbital": {"eV": 0.95, "percent_on_the_guest": 19}}}}, "DD-RSH-CAM": {"moments_and_shares": "Hirshfeld's and Voronoi's, in our DFT code", "by_charge": {"+2": {"nearest_atoms_Å": {"Te": [2.05, 2.06, 2.07, 3.47]}, "largest_move_of_a_host_atom_Å": 0.6, "the_cell's_moment_μB": 0, "highest_filled_orbital": {"eV": -0.29, "percent_on_the_guest": 7}, "lowest_empty_orbital": {"eV": 0.38, "percent_on_the_guest": 3}}, "+1": {"nearest_atoms_Å": {"Te": [2.05, 2.05, 2.08, 3.52]}, "largest_move_of_a_host_atom_Å": 0.55, "the_cell's_moment_μB": 1, "moment_on_the_guest_μB": 0.05, "highest_filled_orbital": {"eV": -0.08, "percent_on_the_guest": 5}, "lowest_empty_orbital": {"percent_on_the_guest": 4}}, "0": {"nearest_atoms_Å": {"Te": [2.05, 2.05, 2.06, 3.59]}, "largest_move_of_a_host_atom_Å": 0.66, "the_cell's_moment_μB": 0, "highest_filled_orbital": {"eV": -0.1, "percent_on_the_guest": 5}, "lowest_empty_orbital": {"eV": 0.65, "percent_on_the_guest": 2}}, "-1": {"nearest_atoms_Å": {"Te": [2.04, 2.07, 2.15, 3.47]}, "largest_move_of_a_host_atom_Å": 0.83, "the_cell's_moment_μB": 1, "moment_on_the_guest_μB": 0.42, "highest_filled_orbital": {"eV": 0.01, "percent_on_the_guest": 10}, "lowest_empty_orbital": {"eV": 0.68, "percent_on_the_guest": 15}}}}}, "structure": {"host": {"relaxed_in": "r²SCAN+rVV10", "relaxed_by": "our DFT code", "cell": {"a": 4.472, "c": 5.946}, "sites": [["Te", "3a", 0.2642, 0, "1/3"]], "starting_structure": "a measured one from the Crystallography Open Database"}, "defect_in_r²SCAN+rVV10": {"supercell_vectors_Å": [[-13.417, 0.0, 0.0], [-6.708, -11.619, 0.0], [-6.708, 3.873, 11.891]], "the_16_nearest_atoms_from_the_guest_by_charge_Å": {"+2": [["Te", -1.83, -0.64, -0.69], ["Te", -0.22, 1.62, 1.27], ["Te", 1.88, -0.68, -0.62], ["Te", -0.38, -1.82, -2.91], ["Te", -0.54, -1.68, 3.17], ["Te", -0.09, 3.64, -0.88], ["Te", 2.05, -2.84, 1.37], ["Te", 1.62, 2.32, -2.66], ["Te", -2.34, -2.87, 1.35], ["Te", 1.89, 2.33, 3.37], ["Te", -2.9, 2.31, -2.67], ["Te", -0.15, -4.53, -0.71], ["Te", 4.26, 1.19, 1.26], ["Te", -0.17, 1.25, -4.65], ["Te", -3.07, 2.23, 3.24], ["Te", -4.74, 1.16, 1.22]], "+1": [["Te", -1.81, -0.66, -0.73], ["Te", -0.21, 1.66, 1.22], ["Te", 1.86, -0.68, -0.68], ["Te", -0.29, -1.84, -2.95], ["Te", -0.48, -1.71, 3.11], ["Te", -0.03, 3.64, -0.97], ["Te", 2.13, -2.86, 1.27], ["Te", -2.26, -2.91, 1.28], ["Te", 1.69, 2.28, -2.74], ["Te", 1.96, 2.28, 3.25], ["Te", -2.82, 2.27, -2.75], ["Te", 4.35, 1.1, 1.17], ["Te", -0.07, -4.57, -0.8], ["Te", -0.09, 1.2, -4.73], ["Te", -3.0, 2.2, 3.18], ["Te", -4.66, 1.12, 1.15]], "0": [["Te", 1.83, 0.63, 0.68], ["Te", -0.24, -1.6, -1.26], ["Te", -1.79, 0.76, 0.68], ["Te", -0.21, 1.94, 2.99], ["Te", -0.38, 1.76, -3.14], ["Te", -0.1, -3.64, 0.9], ["Te", -2.1, 2.96, -1.3], ["Te", 2.29, 2.86, -1.22], ["Te", 1.69, -2.21, 2.72], ["Te", 2.07, -2.13, -3.19], ["Te", -2.7, -2.17, 2.75], ["Te", 0.04, 4.62, 0.81], ["Te", 4.53, -0.97, -1.16], ["Te", -4.51, -1.08, -1.2], ["Te", -2.87, -2.14, -3.23], ["Te", -0.02, -1.16, 4.7]], "-1": [["Te", 0.36, 0.48, -1.96], ["Te", -1.32, 1.32, 0.91], ["Te", 0.51, -1.92, 0.83], ["Te", -1.63, -0.55, 3.03], ["Te", 3.1, 1.6, 0.71], ["Te", -1.89, -0.77, -3.29], ["Te", 2.35, -3.04, -1.09], ["Te", -2.01, -3.31, -1.15], ["Te", 2.95, -0.54, 2.79], ["Te", -4.1, 0.61, -1.12], ["Te", 0.75, 3.3, 2.8], ["Te", -3.74, -2.29, 0.85], ["Te", 3.43, -0.41, -3.23], ["Te", 0.68, 3.49, -3.16], ["Te", 0.31, 0.56, 4.8], ["Te", -1.98, 4.57, -1.11]], "-2": [["Te", 0.55, -1.91, -0.46], ["Te", -1.29, 0.42, 1.59], ["Te", 0.61, 1.31, -1.52], ["Te", -1.72, 3.04, -0.11], ["Te", 3.31, -0.14, 1.75], ["Te", -1.57, -2.67, -2.24], ["Te", 2.75, 2.83, -0.04], ["Te", -3.86, -1.07, -0.08], ["Te", -1.25, -1.87, 3.58], ["Te", -1.3, -0.37, -4.01], ["Te", 0.92, 1.74, 3.81], ["Te", 0.96, 3.91, 1.85], ["Te", -3.5, 1.74, -2.09], ["Te", 0.83, -3.99, 1.9], ["Te", 3.59, -2.16, -2.23], ["Te", 3.29, 0.01, -4.11]]}}}, "notes": {"on all the methods": ["Charges from +4 to −2 were calculated, in a supercell of 54 atoms whose images lie 13.4 Å apart. There, at one mean-value k-point, away from Γ, VASP relaxed 115 defect structures with PBEsol, and then, with r²SCAN+rVV10, the best at each charge that the defect held. A relaxation stops, often at its first step in the second functional, once it is predicted to gain under 4 meV more in the first or 8 meV in the second (16 after its first step), and that gain is counted. One that runs out of steps may have up to 50 meV left. The size correction (after Kumagai and Oba) uses a static permittivity of 37 to 52 by axis. Across a direct gap of only 0.37 eV that permittivity may be too large, and so the correction too small. It may also be unconverged. Of the structures in PBEsol, 72 began from random places, at charges of +3, +2, +1, 0, −1 and −2, and eleven of these came to no usable end. Where PBEsol left other forms near the best there, the lowest few were relaxed in r²SCAN+rVV10 too. Last, four in PBEsol began from the best structure of a nearby charge. That stage, with its finds carried to nearby charges, lowered the first supercell's own state by 0.13 eV at +2, 0.11 eV at +1, 0.17 eV at 0 and 0.41 eV at −1. Since the first supercell's size can decide between close structures, two more of them, at charges of −1 and −2, were relaxed in r²SCAN+rVV10 in a larger one too. So were three that came of relaxing a winner's structure at a nearby charge in the first supercell, at charges of +1, 0 and −2. For the charge −1 such a structure lies 0.13 eV (21% of HSE06's gap) below the earlier choice there, and 0.19 eV above it in the first supercell. It takes that one's place in both cells. A structure that was replaced didn't go on to the hybrids, in which it could be the lower.", "Only its likeliest places and some random ones were calculated, so a lower one may have been missed.", "A guest that takes a host atom's site, and leaves that atom between the others, can count as this defect too, but the search often misses such forms. The values aren't compared with those of the two as separate defects, which may cost less.", "Only the nearest neighbours are listed, so longer bonds may be left out.", "Every value leaves out spin–orbit coupling, which in r²SCAN+rVV10 narrows the host's gap by 0.18 eV (56%).", "The host was relaxed with its symmetry kept. On a coarser k-mesh that both codes took, VASP's gap with the supercell's PAW files differs from our DFT code's in HSE06 by −0.056 eV (−9.1%), and in DD-RSH-CAM by −0.037 eV (−9.0%). The conduction-band bottom is set by our DFT code's gap, so depths below it from VASP's cells would change by as much against VASP's own.", "DD-RSH-CAM's share of exact exchange comes from the electronic permittivity in r²SCAN, and wasn't made self-consistent. Fitted to the screening in the random-phase approximation on r²SCAN's bands, its inverse range is 1.17 Å⁻¹.", "Spin–orbit coupling closes the host's gap in r²SCAN, or nearly does, and may invert its bands, so that gap's change may understate how far the edges move.", "The search can still miss a lower structure. In 91 settled defects of a random sample, twelve further random starting structures at each charge that they held lowered the least energy at some Fermi level by over 0.1 eV in 11, in r²SCAN's first supercell. The median of those falls was 0.4 eV (17% of the gap), and the largest 1.9 eV. Counting unstable charges too, 27 of 424 states fell by over 0.1 eV. This record's values include no such further random structures.", "At a charge of +2, +1, 0 and −1, the stage with random starts replaced the search's earlier state, for a gain of under 0.5 eV. That earlier state may not have gone on to any larger supercell or hybrid, where it could be the lower. ", "To scale any error here, 0.1 eV is 16% of this crystal's gap in HSE06. The tests and other runs of ours that the methods' notes cite mostly used earlier builds of the programs."], "on r²SCAN+rVV10": ["Aligned by the mean electrostatic potential, HSE06's valence-band top lies 0.22 eV below r²SCAN+rVV10's, and its conduction-band bottom 0.10 eV above r²SCAN+rVV10's, whose gap is 0.29 eV with the supercell's settings. Unless it is said below, a deep level stays put while those edges move, so its depth changes by that edge's shift.", "With r²SCAN+rVV10, VASP also relaxed the states that are stable or nearly so in a larger supercell, of 117 atoms whose images lie 17.2 Å apart, and corrected them likewise. That changed their energies by +0.06 eV at +2, +0.02 eV at +1, +0.18 eV at 0, −0.08 eV at −1 and +0.28 eV at −2. In that cell they and the perfect crystal were last relaxed with four k-points in place of one, which by itself changed their energies by up to 0.06 eV. The results include those changes, while the structures and the relaxation that follows a capture are the first cell's. Any other charge takes the change of the nearest one that was repeated, or of that one's earlier structure where the larger cell chose another. Counting from the valence-band top, and with the structures that the larger cell chose, the first cell alone gave (+2/0) at 0.15 eV; (0/−2) at 0.44 eV. A still larger cell might move (+1/0), (0/−1), (−1/−2) and the formation energy by up to as much again, either way.", "At a charge of +2, it has 3 Te at 2.06 to 2.09 Å. At a charge of +1, with one unpaired electron and 47% of the atoms' spin on two Te, it has 3 Te at 2.06 to 2.09 Å. At a charge of 0, it has 3 Te at 2.06 Å. At a charge of −1, with one unpaired electron and 45% of the atoms' spin on one C, it has 3 Te at 2.05 to 2.15 Å, and one Te atom has moved 0.8 Å away from it. At a charge of −2, it has 3 Te at 2.04 to 2.09 Å, and 2 Te atoms have moved 0.8 to 0.9 Å off their sites.", "At a charge of +1 the defect can capture an electron from the conduction-band bottom, which frees 0.36 eV. The atoms then move, by 6.1 amu^½ Å in mass-weighted distance, and give 0.14 eV to phonons, so the emission peaks at 0.23 eV. By the forces that set off that motion, the phonons' mean energy is 16 meV, and so the Huang–Rhys factor is 8.5. That makes the band 0.11 eV wide at half its height in the cold, and 0.20 eV at 300 K. The two states' parabolas cross 0.09 eV up, which is the classical barrier to capture without light. Any error in HSE06's gap passes into these energies. The two charges' structures weren't found in matching places and orientations, and copies that are alike in the crystal can differ in energy in this supercell at its one k-point. So the final state was relaxed again from its copy nearest the initial structure, and ended 0.21 eV higher. The forces lead towards that copy, so the relaxation and distance above are to it. Stiff modes rule the phonons' mean energy, so the Huang–Rhys factor is a lower bound. In our tests of an earlier version of this method in GaN, emission peaks were 0.15 to 0.9 eV too low, or 4 to 26% of its gap.", "That near the valence-band top, and at so high a charge, (+2/+1) may not lie in the gap at all, given the error of the correction for the cell's size. That near the conduction-band bottom, and at so high a charge, (−1/−2) may not lie in the gap at all, given the error of the correction for the cell's size.", "At a charge of +4 and +3, where it isn't stable, the last carriers may be the band's own, which only so small a cell holds near the defect. The level (+2/+1) lies inside r²SCAN's own valence band, and would leave the gap if it moved with that edge to HSE06's. The level (−1/−2) lies inside r²SCAN's own conduction band, and would leave the gap if it moved with that edge to HSE06's. The charges +1, 0 and −1 are stable by 0.09 eV at most, which is within this method's error, so they may not all be stable.", "The chemical potentials rest on energies at 0 K in r²SCAN+rVV10, by our DFT code, of the elements, the host and any competing phases, each relaxed within its symmetry and searched for lower magnetic states in small cells. Those phases were picked from lists of known and predicted crystals by earlier calculations and learned potentials' estimates, so one may have been missed. Unmeasured cells that seem to be only the host with a little of the guest weren't counted."], "on HSE06": ["Our DFT code then relaxed the perfect cell and seven of the defect's structures in HSE06, on the same lattice but without dispersion forces. The perfect cell's atoms moved by up to 0.04 Å, which gained 0.23 eV, and the defect's structures were given the same moves beforehand. The valence-band top and the gap of 0.61 eV are HSE06's by our DFT code for the crystal's own cell, whose atoms were relaxed likewise, but on a k-mesh and with its symmetry kept. That hardly changed the gap.", "At each structure's end our DFT code searched for a lower electronic state, with the net spin free. The atoms were held in that search, so it can miss a state that is lower only once they have moved. For the states that count it found none more than 0.03 eV lower.", "With r²SCAN+rVV10, VASP also relaxed the states that are stable or nearly so in a larger supercell, of 117 atoms whose images lie 17.2 Å apart, and corrected them likewise. That changed their energies by +0.06 eV at +2, +0.02 eV at +1, +0.18 eV at 0, −0.08 eV at −1 and +0.28 eV at −2. In that cell they and the perfect crystal were last relaxed with four k-points in place of one, which by itself changed their energies by up to 0.06 eV. HSE06 wasn't run in that cell, and its energies at those charges are given the same changes. A still larger cell might move a level by up to as much again, either way. Any other charge takes the change of the nearest one that was repeated, or of that one's earlier structure where the larger cell chose another.", "As the Fermi level rises through the gap, the defect's charge goes from +2 to +1, then 0, then −1. (+2/+1) lies 0.12 eV above the valence-band top and 0.49 eV below the conduction-band bottom. (+1/0) lies 0.22 eV above the valence-band top and 0.39 eV below the conduction-band bottom. (0/−1) lies 0.32 eV above the valence-band top and 0.29 eV below the conduction-band bottom.", "Counting from the valence-band top, the study from r²SCAN+rVV10's energies, in the same gap, has (+2/+1) at 0.16 eV; (+1/0) at 0.25 eV; (0/−1) at 0.40 eV; (−1/−2) at 0.58 eV.", "At a charge of +2, it has 3 Te at 2.05 Å. At a charge of +1, with one unpaired electron and 53% of the atoms' spin on two Te, it has 3 Te at 2.05 Å. At a charge of 0, it has 3 Te at 2.04 Å. At a charge of −1, with one unpaired electron and 43% of the atoms' spin on one C, it has 3 Te at 2.04 to 2.11 Å, and one Te atom has moved 0.8 Å away from it.", "At a charge of −2 it can rearrange, but the best such structure that was found misses being stable by 0.06 eV where it comes nearest: it has 3 Te at 2.03 to 2.07 Å, and 2 Te atoms have moved 0.9 Å off their sites.", "The defect's own relaxation in HSE06 gained 0.15 eV at +4, 0.07 eV at +3, 0.13 eV at +2, 0.09 eV at +1, 0.06 eV at 0, 0.08 eV at −1 and 0.11 eV at −2.", "At a charge of −1 the defect can capture a hole from the valence-band top, which frees 0.32 eV. Its luminescence isn't settled, since in one parabola the forces would account for under half of the relaxation within the cell (as where a bond forms or breaks, or more rarely where one k-point sets the two states' unlike orientations apart in energy). The atoms then move, by 23.2 amu^½ Å in mass-weighted distance. Any error in HSE06's gap passes into these energies. The two charges' structures weren't found in matching places and orientations, and copies that are alike in the crystal can differ in energy in this supercell at its one k-point. So the final state was relaxed again from its copy nearest the initial structure, and ended 0.27 eV higher.", "That near the valence-band top, and at so high a charge, (+2/+1) may not lie in the gap at all, given the error of the correction for the cell's size.", "The charges +1 and 0 are stable by 0.05 eV at most, which is within this method's error, so they may not all be stable."], "on DD-RSH-CAM": ["Our DFT code then relaxed the perfect cell and seven of the defect's structures in DD-RSH-CAM, on the same lattice but without dispersion forces. The perfect cell's atoms moved by up to 0.01 Å, which gained 0.03 eV, and the defect's structures were given the same moves beforehand. The valence-band top and the gap of 0.41 eV are DD-RSH-CAM's by our DFT code for the crystal's own cell, whose atoms were relaxed likewise, but on a k-mesh and with its symmetry kept. That hardly changed the gap. DD-RSH-CAM's share of exact exchange falls from 100% at short range to 3% at long range, which is the inverse of the crystal's electronic permittivity, and is half way between at 0.4 Å.", "At each structure's end our DFT code searched for a lower electronic state, with the net spin free. The atoms were held in that search, so it can miss a state that is lower only once they have moved. For the states that count it found none more than 0.03 eV lower.", "With r²SCAN+rVV10, VASP also relaxed the states that are stable or nearly so in a larger supercell, of 117 atoms whose images lie 17.2 Å apart, and corrected them likewise. That changed their energies by +0.06 eV at +2, +0.02 eV at +1, +0.18 eV at 0, −0.08 eV at −1 and +0.28 eV at −2. In that cell they and the perfect crystal were last relaxed with four k-points in place of one, which by itself changed their energies by up to 0.06 eV. DD-RSH-CAM wasn't run in that cell, and its energies at those charges are given the same changes. A still larger cell might move a level by up to as much again, either way. Any other charge takes the change of the nearest one that was repeated, or of that one's earlier structure where the larger cell chose another.", "As the Fermi level rises through the gap, the defect's charge goes from +2 to +1, then 0, then −1. (+2/+1) lies 0.01 eV above the valence-band top and 0.40 eV below the conduction-band bottom. (+1/0) lies 0.10 eV above the valence-band top and 0.31 eV below the conduction-band bottom. (0/−1) lies 0.23 eV above the valence-band top and 0.18 eV below the conduction-band bottom.", "Counting from the valence-band top, the study from r²SCAN+rVV10's energies, in HSE06's gap of 0.6 eV, has (+2/+1) at 0.16 eV; (+1/0) at 0.25 eV; (0/−1) at 0.40 eV; (−1/−2) at 0.58 eV. That puts (+2/+1) 0.45 eV, (+1/0) 0.36 eV, (0/−1) 0.21 eV and (−1/−2) 0.03 eV below HSE06's conduction-band bottom.", "At a charge of +2, it has 3 Te at 2.06 Å. At a charge of +1, with one unpaired electron and 47% of the atoms' spin on two Te, it has 3 Te at 2.05 to 2.08 Å. At a charge of 0, it has 3 Te at 2.06 Å. At a charge of −1, with one unpaired electron and 42% of the atoms' spin on one C, it has 3 Te at 2.04 to 2.15 Å, and one Te atom has moved 0.8 Å away from it.", "At a charge of −2 it can rearrange, but the best such structure that was found misses being stable by 0.09 eV where it comes nearest: it has 3 Te at 2.04 to 2.08 Å, and 2 Te atoms have moved 0.8 to 0.9 Å off their sites.", "The defect's own relaxation in DD-RSH-CAM gained 0.04 eV at +4, 0.03 eV at +3, 0.05 eV at +2, 0.04 eV at +1, 0.02 eV at 0, 0.02 eV at −1 and 0.04 eV at −2.", "At a charge of −1 the defect can capture a hole from the valence-band top, which frees 0.23 eV. Its luminescence isn't settled, since in one parabola the forces would account for under half of the relaxation within the cell (as where a bond forms or breaks, or more rarely where one k-point sets the two states' unlike orientations apart in energy). The atoms then move, by 23.2 amu^½ Å in mass-weighted distance. Any error in DD-RSH-CAM's gap passes into these energies. The two charges' structures weren't found in matching places and orientations, and copies that are alike in the crystal can differ in energy in this supercell at its one k-point. So the final state was relaxed again from its copy nearest the initial structure, and ended 0.27 eV higher.", "That near the valence-band top, and at so high a charge, (+2/+1) may not lie in the gap at all, given the error of the correction for the cell's size.", "The charges +1 and 0 are stable by 0.07 eV at most, which is within this method's error, so they may not all be stable."]}, "run_times": ["HSE06 single point, with a search for lower states, in our DFT code, 2 runs (54 to 55 atoms): 196 to 1,557 s each on 8 vCPUs (AMD EPYC, Intel Xeon).", "HSE06 relaxation, with a search for lower states, in our DFT code, 10 runs (54 to 55 atoms): 664 to 4,054 s each on 8 vCPUs (AMD EPYC, Intel Xeon).", "HSE06 band edges of the host in our DFT code, 2 runs (3 atoms): 19 to 44 s each on 16 vCPUs (Intel Xeon).", "HSE06 relaxation of the host's own cell in our DFT code (3 atoms): 12 s on 8 vCPUs (AMD EPYC).", "DD-RSH-CAM single point, with a search for lower states, in our DFT code, 2 runs (54 to 55 atoms): 845 to 1,407 s each on 8 vCPUs (Intel Xeon).", "DD-RSH-CAM relaxation, with a search for lower states, in our DFT code, 9 runs (54 to 55 atoms): 903 to 2,648 s each on 8 vCPUs (AMD EPYC, Intel Xeon).", "DD-RSH-CAM band edges of the host in our DFT code, 2 runs (3 atoms): 25 to 113 s each on 16 vCPUs (Intel Xeon).", "DD-RSH-CAM relaxation of the host's own cell in our DFT code (3 atoms): 31 s on 8 vCPUs (Intel Xeon).", "HSE06 single point of a reference in our DFT code (4 atoms): 16 s on 8 vCPUs (AMD EPYC).", "r²SCAN+rVV10 single point, with a search for lower states, in our DFT code, 6 runs (54 to 55 atoms): 64 to 338 s each on 8 vCPUs (AMD EPYC, Intel Xeon).", "r²SCAN+rVV10 single point of a reference in our DFT code (4 atoms): 4 s on 8 vCPUs (AMD EPYC)."]}